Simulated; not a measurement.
{"formula": "NiPd4Se8", "space_group": "R-3m", "property": "magnetic ground state among collinear orders", "method": {"name": "r²SCAN", "program": "dft", "known_error": "On metals of V to Ni other than oxides and halides in our tests, it told rightly whether a magnet has a net moment or is an antiferromagnet in 82 of 96, made strong magnets' net moments 14% too large on average, and gave moments to 13 of 22 that have no magnetic order. Its competing phases and elements may have used any of our builds. Put on one zero, their energies agreed within 0.13 meV per atom in nine of ten, but about one magnetic run in fifty ended in another state."}, "notes": ["The moments are spins alone, and a site's is that within a sphere whose radius is about 0.4 of its atom's shortest bond.", "A label such as Pd1 counts that element's sites, in the structure's order.", "Moments that are too large can reverse the polarisation's sign, as they do in iron.", "In our tests r²SCAN made most magnetic metals' net moments too large, a few by over half. A weak moment can be several times too large, and even a large one may not be real.", "Without a U, r²SCAN can turn an insulating sulfide or selenide with moments into a metal, as r²SCAN did GaV₄S₈ in our tests, though most such metals had no gap in HSE06 either."], "caution": "Some of these results are doubtful; see the notes after them.", "structure": {"cell": {"a": 7.38, "c": 17.577}, "sites": [["Ni", "3a", 0, 0, 0], ["Pd", "3b", 0, 0, 0.5], ["Pd", "9d", 0.5, 0, 0.5], ["Se", "6c", 0, 0, 0.2429], ["Se", "18h", 0.1569, 0.8431, 0.0871]], "relaxed_in": "r²SCAN", "starting_structure": "a calculated one from the Alexandria database"}, "values": {"magnetic_order": "ferrimagnetic", "kind_of_order_is_decided_in_this_method": true, "net_moment_μB_per_formula_unit": 0.38, "magnetisation_T": 0.016, "site_moments_μB": {"Ni": 0.95, "Pd1": -0.42}, "spin_polarisation_at_fermi_level_percent": -45, "list_of_orders": [{"order": "the ground state's order (spins opposed in all of the Ni–Pd1 pairs at 5.17 Å and none of the Ni–Ni pairs at 7.24 Å)", "energy_meV_per_magnetic_atom": 0}, {"order": "spins opposed in 1/3 of the Ni–Ni pairs at 7.24 Å (no moment on Pd)", "energy_meV_per_magnetic_atom": 67}, {"order": "spins opposed in 2/3 of the Ni–Ni pairs at 7.24 Å (0.1 μB on Pd)", "energy_meV_per_magnetic_atom": 70}]}, "ground_state": {"method": "r²SCAN", "program": "dft", "energy_above_hull_meV_per_atom": 67}, "notes_on_the_results": {"notes": ["By their coarse meshes of k-points, the list's energies can be several meV off.", "The polarisation is averaged over about 0.1 eV, and is negative since it favours the minority spin.", "The pairs that Se bridges at over 140° are Ni–Se–Pd at 5.17 Å (174°), all opposed.", "This is the lowest state found from seven collinear starts. The list's distances and energies, per Ni, are from rougher runs with fewer k-points, on the structure relaxed from parallel spins. Some spins of a parallel start turned over by themselves, so there is no relaxed parallel state to compare with. The list leaves out further states, from +81 up."]}}